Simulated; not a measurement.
{"formula": "BaHf(BO3)2", "space_group": "R-3c", "property": "Seebeck coefficient against doping and temperature", "of": {"carriers": "holes"}, "method": {"name": "Boltzmann equation at a constant relaxation time, on HSE06's bands with spin–orbit coupling, as our own script fitted them to its levels and r²SCAN's", "program": "The DFT code and BoltzTraP2 26.3.1", "known_error": "In our only tests with gaps over 1 eV in r²SCAN, on three oxides and TiCoSb, whose gaps reach 2.2 eV, it fell short of all 14 measured coefficients, typically by a third. Our checks add no k-points between the lines that a note describes, so a value can occasionally be off by several times what they show, above all where many bands cross near an edge, as in a supercell."}, "notes": ["Each mass is that of one parabolic band with as many holes and the same conductivity or Seebeck coefficient.", "The values without an axis are for grains of all orientations side by side.", "While one sign of carrier conducts, the coefficient depends on how the relaxation time changes with energy, and not on its length. The second set of values has scattering in proportion to the density of states, which in doped crystals missed measurements by more, nearly always falling short, and sometimes had the wrong sign.", "Doping only moves the Fermi level in the static crystal's bands, which is crude at 10²¹ per cm³. Phonon drag and polarons are left out, and whether the crystal can be so doped or so heated isn't calculated.", "The remaining notes are on the crystal's structure and ground state.", "The gap in r²SCAN is typically 20 to 30% too narrow, by our tests."], "caution": "Some of these results are doubtful; see the notes after them.", "structure": {"cell": {"a": 5.155, "c": 33.952}, "sites": [["Ba", "6a", 0, 0, 0.25], ["Hf", "6b", 0, 0, 0], ["B", "12c", 0, 0, 0.1312], ["O", "36f", 0.0334, 0.4593, 0.2971]], "relaxed_in": "r²SCAN", "starting_structure": "a measured one from the Crystallography Open Database"}, "values": {"net_doping_per_cm3": [1e+18, 1e+19, 1e+20, 1e+21], "seebeck_coefficient_microvolt_per_K": {"300 K": [661, 463, 267, 94], "600 K": [738, 539, 342, 152], "900 K": [781, 582, 384, 191]}, "seebeck_coefficient_with_scattering_by_density_of_states_microvolt_per_K": {"300 K": [625, 427, 232, 71], "600 K": [698, 500, 303, 114], "900 K": [736, 538, 340, 144]}, "seebeck_coefficient_by_axis_microvolt_per_K": {"a": {"300 K": [667, 469, 273, 98], "600 K": [743, 545, 347, 156], "900 K": [785, 587, 389, 194]}, "c": {"300 K": [632, 434, 237, null], "600 K": [703, 505, null, null], "900 K": [null, null, null, null]}}, "conductivity_over_relaxation_time_1e18_per_ohm_m_s": {"300 K": [0.0085, 0.085, 0.86, 8.7], "600 K": [0.0084, 0.084, 0.84, 8.1], "900 K": [0.0075, 0.075, 0.74, 7.0]}, "conductivity_over_relaxation_time_by_axis_1e18_per_ohm_m_s": {"a": {"300 K": [0.01, 0.1, 1.1, 11], "600 K": [0.011, 0.11, 1.1, 11], "900 K": [0.0099, 0.099, 0.99, 9.4]}, "c": {"300 K": [0.0046, 0.046, 0.44, null], "600 K": [0.0035, 0.035, null, null], "900 K": [null, null, null, null]}}, "fermi_level_below_the_valence_band_top_eV": {"300 K": [-0.13, -0.07, -0.01, 0.1], "600 K": [-0.32, -0.2, -0.08, 0.07], "900 K": [-0.53, -0.35, -0.17, 0.03]}, "conductivity_mass_in_electron_masses": {"300 K": [3.3, 3.3, 3.3, 3.2], "600 K": [3.4, 3.4, 3.4, 3.5], "900 K": [3.8, 3.8, 3.8, 4.0]}, "seebeck_mass_in_electron_masses": {"300 K": [3.7, 3.7, 3.6, 3.3], "600 K": [3.3, 3.3, 3.3, 3.1], "900 K": [3.1, 3.1, 3.1, 3.0]}, "highest_power_factor_over_relaxation_time_1e10_W_per_m_K2_s": {"300 K": 8.6, "600 K": 19, "900 K": 26}, "doping_at_that_power_factor_per_cm3": {"300 K": 5e+20, "600 K": 9e+20, "900 K": 1e+21}, "seebeck_coefficient_at_that_power_factor_microvolt_per_K": {"300 K": 140, "600 K": 161, "900 K": 191}, "gap_of_these_bands_eV": 6.58}, "ground_state": {"method": "r²SCAN", "program": "dft", "energy_above_hull_meV_per_atom": 0, "magnetic_order": "none"}, "notes_on_the_results": {"notes": ["The bands are r²SCAN's, corrected by a fit to HSE06's own levels at 34 k-points. Near the edges the fit misses a point that is left out of it by about 7 meV, on average.", "The bands have a gap of 6.58 eV, against a gap of 5.38 eV in r²SCAN with spin–orbit coupling.", "Within 0.3 eV of their top, the valence bands have maxima at Γ (one valley), at the zone-boundary point k = (0, 0, 1.5) (one valley, 0.05 eV lower), at Γ (one valley, 0.25 eV lower) and at the zone-boundary point k = (0, 0, 1.5) (one valley, 0.29 eV lower). Here k is in the reciprocal axes of the conventional cell. Valleys with a barrier of under 15 meV between them count as one. Where two bands cross, the interpolation can make the crossing look like a valley.", "The sums count the calculated bands' states within 1.2 eV of the band edges, with BoltzTraP2's limit on the Fermi function's argument (fd._FD_XMAX) set to 60. For the second set, our script finds the mean squared velocity at each energy in bins of 0.005 meV, on up to eight randomly shifted k-meshes.", "BoltzTraP2 interpolated the bands from 116 k-points that symmetry leaves distinct, and misses further points near the edges by about 2 meV. The crystal's lattice planes lie up to 11.3 Å apart, so each k-point near a band edge was put on a line of 16 across the zone, at right angles to those planes. As a check, the sums were repeated with lines of half as many, and with a Fourier series that is smoother from one line to the next, each time with other random shifts. That changes the given tables of Seebeck coefficients and conductivities by 5% or less, with a coefficient's size taken as at least 86 μV/K and at most 500. Any that it changes by over 5%, or doesn't give, is null, as is an axis's coefficient wherever its conductivity is. So is any mass or power factor that rests on one, or itself changes by over 10%, or whose best doping isn't settled.", "The highest power factor is sought among the dopings of 10¹⁷ to 10²¹ per cm³ that give the coefficient the carriers' own sign, and leave the Fermi level within 0.5 eV of the gap. At 900 K it is still rising at one of those limits.", "The remaining notes are on the crystal's structure and ground state.", "The crystal's relaxation began in space group R3c with 20 atoms in the primitive cell, and ended within 0.03 Å of the higher symmetry of space group R-3c."]}, "run_times": {"this_property": ["r²SCAN+SOC single point with band energies, 4 runs (20 atoms, 49 k-points): from 17 s (bands at 4 k-points) to 3.6 min (bands at 84 k-points) on 16 vCPUs, summing to 5.2 min.", "Gaussian-process model of a hybrid's correction to the bands, 3 runs: 1 to 2 s each on 4 vCPUs (AMD EPYC), summing to 4 s.", "HSE06+SOC single point with band energies, 2 runs (20 atoms, 16 k-points, light settings): 5.9 min (bands at 12 k-points) and 7.7 min (bands at 18 k-points) on 16 vCPUs (AMD EPYC).", "BoltzTraP2, band interpolation and Boltzmann transport, 3 runs (20 atoms, 22 bands): from 32 s (60 irreducible k-points) to 48 s (116 irreducible k-points) on 4 vCPUs (AMD EPYC), summing to 1.9 min.", "BoltzTraP2, band interpolation and search for valleys (20 atoms, 22 bands, 38 irreducible k-points): 3 s on 4 vCPUs (AMD EPYC).", "Together these used 5.1 vCPU-hours."]}}